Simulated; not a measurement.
{"formula": "LaCrAl5", "space_group": "P4/mmm", "property": "magnetic ground state among collinear orders", "method": {"name": "r²SCAN", "program": "dft", "known_error": "On metals of V to Ni other than oxides and halides in our tests, it told rightly whether a magnet has a net moment or is an antiferromagnet in 82 of 96, made strong magnets' net moments 14% too large on average, and gave moments to 13 of 22 that have no magnetic order. Its competing phases and elements may have used any of our builds. Put on one zero, their energies agreed within 0.13 meV per atom in nine of ten, but about one magnetic run in fifty ended in another state."}, "notes": ["The moments are spins alone, and a site's is that within a sphere whose radius is about 0.4 of its atom's shortest bond.", "A label such as Al2 counts that element's sites, in the structure's order.", "r²SCAN puts the magnetic metals Cr, Fe and Co too low in energy beside many of their compounds, so one that has been made can seem unstable, most of all where that element is among its competing phases.", "Plain r²SCAN's moments in the antiferromagnetic metals that we tested were about right where the measured ones are large, but 1 to 2 μB too high where those are about 2 μB or less. Plain r²SCAN also gives moments, small or large, to many metals that have no magnetic order."], "caution": "Some of these results are doubtful; see the notes after them.", "values": {"magnetic_order": "antiferromagnetic", "kind_of_order_is_decided_in_this_method": true, "net_moment_μB_per_formula_unit": 0.0, "site_moments_μB": {"Cr": [2.92, -2.92], "Al2": [0.03, -0.03]}, "list_of_orders": [{"order": "the ground state's order (spins opposed in none of the Cr–Cr pairs at 4.43 Å and all at 7.21 Å)", "energy_meV_per_magnetic_atom": -0.2}, {"order": "parallel spins", "energy_meV_per_magnetic_atom": 0}, {"order": "spins opposed in none of the Cr–Cr pairs at 4.43 Å and half at 7.21 Å", "energy_meV_per_magnetic_atom": 0.5}, {"order": "spins opposed in 1/4 of the Cr–Cr pairs at 4.43 Å and none at 7.21 Å", "energy_meV_per_magnetic_atom": 99}, {"order": "spins opposed in all of the Cr–Cr pairs at 4.43 Å and none at 7.21 Å", "energy_meV_per_magnetic_atom": 373}]}, "structure": {"cell": {"a": 4.456, "c": 7.126}, "sites": [["La", "1a", 0, 0, 0], ["Cr", "1b", 0, 0, 0.5], ["Al", "1c", 0.5, 0.5, 0], ["Al", "4i", 0, 0.5, 0.3092]], "relaxed_in": "r²SCAN", "starting_structure": "a guess, made by putting other elements into a known structure and scaling its cell"}, "ground_state": {"method": "r²SCAN", "program": "dft", "energy_above_hull_meV_per_atom": 193}, "notes_on_the_results": {"notes": ["By their coarse meshes of k-points, the list's energies can be several meV off.", "Spins are parallel out to 6.30 Å, and opposed in all of the Cr–Cr pairs at 7.13 Å and in all at 8.40 Å. The spins form alternating (001) layers, 7.1 Å apart.", "This is the lowest state found from nine collinear starts. The list's distances and energies, per Cr, are from rougher runs with fewer k-points, on the structure relaxed from parallel spins. With the two compared states relaxed and with the full k-points, this state lies 4.8 meV per Cr below parallel spins. The list leaves out further states, from +180 up."]}}